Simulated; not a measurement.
{"formula": "CdBe2Se3", "space_group": "Fdd2", "property": "point defect", "of": {"defect": "interstitial Cd"}, "method": {"name": "HSE06 supercell at one k-point, with the atoms held where r²SCAN left them after a search in PBEsol, and corrected for its size", "program": "VASP 6.6.1, with our DFT code for the band gap and the permittivities, and pydefect 0.10.1 for the correction"}, "notes": ["Charges from +2 to −4 were calculated, in a supercell of 72 atoms whose images lie 10.8 Å apart. There, at one mean-value k-point, away from Γ, VASP relaxed 15 defect structures with PBEsol, and then, with r²SCAN, the best at each charge that the defect held. A relaxation stops, often at its first step in the second functional, once it is predicted to gain under 4 meV more in the first or 8 meV in the second, and that gain is counted. One that runs out of steps may have up to 50 meV left. The size correction (after Kumagai and Oba) uses a static permittivity of 8.8 to 9.3 by axis.", "Each charge's spin was chosen at a k-point that splits degenerate levels, and in PBEsol unless another came close there, so a higher one may be the true one. Only its likeliest places were calculated, so a lower one may have been missed. Only the nearest neighbours are listed, so longer bonds may be left out.", "The remaining notes are on the crystal's structure and ground state.", "The gap in r²SCAN is typically 20 to 30% too narrow, by our tests."], "caution": "Some of these results are doubtful; see the notes after them.", "structure": {"cell": {"a": 7.817, "b": 23.376, "c": 10.769}, "sites": [["Cd", "16b", 0.0056, 0.172, 0], ["Be", "8a", 0, 0, 0.0007], ["Be", "8a", 0, 0, 0.4989], ["Be", "16b", 0.0016, 0.1649, 0.4972], ["Se", "16b", 0.0033, 0.2635, 0.1389], ["Se", "16b", 0.0268, 0.4243, 0.6218], ["Se", "16b", 0.0283, 0.082, 0.6102]], "relaxed_in": "r²SCAN", "starting_structure": "a calculated one from the Alexandria database"}, "values": {"host_band_gap_eV": 3.34, "stable_charges": [2, 1, 0, -1, -2], "transition_levels": [{"charges": "+2/+1", "above_valence_band_eV": 1.82, "below_conduction_band_eV": 1.52}, {"charges": "+1/0", "above_valence_band_eV": 2.18, "below_conduction_band_eV": 1.16}, {"charges": "0/-1", "above_valence_band_eV": 2.98, "below_conduction_band_eV": 0.36}, {"charges": "-1/-2", "above_valence_band_eV": 3.25, "below_conduction_band_eV": 0.09}]}, "ground_state": {"method": "r²SCAN", "program": "our DFT code", "energy_above_hull_meV_per_atom": 52, "magnetic_order": "none"}, "notes_on_the_results": {"notes": ["VASP then ran HSE06 on five of the defect's structures and on the perfect cell, with the atoms held. Those are the states that were stable in r²SCAN or might become so, and the hybrid hasn't tested any other charge. The valence-band top is the perfect cell's highest level, moved by r²SCAN's step from its k-point to the true top, and the gap of 3.3 eV is HSE06's by our DFT code.", "As the Fermi level rises through the gap, the defect's charge goes from +2 to +1, then 0, then −1, then −2. (+2/+1) lies 1.82 eV above the valence-band top and 1.52 eV below the conduction-band bottom. (+1/0) lies 2.18 eV above the valence-band top and 1.16 eV below the conduction-band bottom. (0/−1) lies 2.98 eV above the valence-band top and 0.36 eV below the conduction-band bottom. (−1/−2) lies 3.25 eV above the valence-band top and 0.09 eV below the conduction-band bottom.", "Counting from the valence-band top, the study from r²SCAN's energies, in the same gap, has (+2/+1) at 1.73 eV; (+1/0) at 2.14 eV; (0/−1) at 2.95 eV; (−1/−2) at 3.23 eV.", "At a charge of +2, it has 4 Se at 2.56 Å, 4 Be at 2.84 to 2.95 Å and 2 Cd at 2.92 Å. At a charge of +1, with one unpaired electron and 38% of the atoms' spin on one Cd, it has 2 Be at 2.56 to 2.74 Å, 5 Se at 2.67 to 3.05 Å and 2 Cd at 2.68 to 2.87 Å, and one Cd atom has moved 1.0 Å away from it. At a charge of 0, it has 2 Be at 2.53 to 2.57 Å, 2 Cd at 2.62 to 2.87 Å and 3 Se at 2.70 to 2.92 Å, and one Cd atom has moved 1.1 Å away from it. At a charge of −1, with one unpaired electron and 46% of the atoms' spin on one Cd and one Se, it has 2 Be at 2.60 to 2.64 Å, 2 Cd at 2.69 to 2.92 Å and 5 Se at 2.70 to 3.13 Å, and one Cd atom has moved 1.5 Å away from it. At a charge of −2, it has 2 Be at 2.62 to 2.98 Å, 2 Cd at 2.66 Å and 4 Se at 2.77 to 3.16 Å, and one Cd atom has moved 1.5 Å away from it.", "That near the conduction-band bottom, and at so high a charge, (−1/−2) may not lie in the gap at all, given the error of the correction for the cell's size.", "HSE06 often makes so wide a gap too narrow, by a few tenths of an eV or, in the widest, by over 2 eV, so levels may lie further from one edge or both than is given, and one just inside the true gap may be missed."], "on_the_method": {"known_error": "This sort of defect wasn't checked systematically, but donors' levels deeper than 0.1 eV were 0.3 eV from measured ones on average, and anion vacancies' 0.5 eV."}}, "run_times": {"this_property": ["Our DFT code, r²SCAN single point (24 atoms, 25 k-points): 26 s on 4 vCPUs (AMD EPYC).", "Our DFT code, HSE06 single point with band energies (24 atoms, 25 k-points, bands at 2 k-points): 4.1 min on 16 vCPUs (AMD EPYC).", "Our DFT code, r²SCAN single point with band energies (24 atoms, 48 k-points, bands at 4 k-points): 36 s on 4 vCPUs (AMD EPYC).", "Our DFT code, r²SCAN DFPT Γ-point phonons, permittivity and Born charges with their ground state (24 atoms, 32 k-points, further k-points of its own for the field's response): 3.4 min on 16 vCPUs (AMD EPYC).", "pydefect, finite-size charge corrections, 23 runs: 2 to 3 s each on 4 vCPUs, summing to 52 s.", "Its runs, timed or not, include those on the perfect crystal, and the semilocal search for the defect's structures."]}}